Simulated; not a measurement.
{"formula": "NbV3Ru2", "space_group": "Cmmm", "property": "orbital make-up of the electronic states", "method": {"name": "r²SCAN, with Löwdin's projections of the states", "program": "our DFT code", "known_error": "In our tests on 61 crystals, our DFT code and VASP agreed within 0.05 eV on a centre and 1 point on a share nine times in ten, but another choice of orbitals often changes a share by 10 to 60% of itself, and typically moves a centre by 0.1 eV, or by 0.3 for an early metal's d and 0.7 for a metal's p."}, "notes": ["Our DFT code projects the states on free atoms' orbitals, made orthogonal by Löwdin's method, and our own script averages over energy, so counts and shares are approximate.", "A shell's centre is the mean energy of the middle 80% of its filled states, over all its element's atoms, and its marks are the means around their 10% and 90% points. Its count includes its share of the bonds, so a formally empty shell has one too.", "Energies are from the Fermi level, and states are counted down to −12 eV, or −17 for Nb 4d and V 3d. A shell may have gaps between its marks, so its centre is a mean and needn't be a level. Weight in a distant band can pull a mark far out, and the centre too.", "Densities of states are of both spins, and are converged to about 5%, except beside narrow peaks and in dips. Those at the Fermi level are averaged over about 0.1 eV, so beside a steep edge they take in its tail.", "The rest of the states lies in shells that aren't named, such as most elements' outer s, or in no orbital, as between the atoms. Most metals' empty p shells aren't projected on, so their neighbours' counts and shares take in part of that weight."], "values": {"filled_shells": {"Nb 4d": {"electrons_per_atom": 4.5, "centre_eV": -2.38, "lower_mark_eV": -4.4, "upper_mark_eV": -0.7}, "V 3d": {"electrons_per_atom": 3.8, "centre_eV": -2.33, "lower_mark_eV": -4.5, "upper_mark_eV": -0.7}, "Ru 4d": {"electrons_per_atom": 7.3, "centre_eV": -3.38, "lower_mark_eV": -4.8, "upper_mark_eV": -1.6}}, "states_at_the_fermi_level_per_eV_per_atom": 0.55, "mean_states_per_eV_per_atom_in_ranges_from_the_fermi_level": {"−1.5 to 0 eV": 0.81, "−0.3 to 0 eV": 0.43, "0 to 0.3 eV": 0.78, "0 to 1.5 eV": 1.51}, "shares_at_the_fermi_level_percent": {"V 3d": 65, "Ru 4d": 16, "Nb 4d": 8, "the rest": 11}, "states_at_the_fermi_level_per_eV_per_atom_of_its_element": {"Nb 4d": 0.27, "V 3d": 0.71, "Ru 4d": 0.26}}, "structure": {"cell": {"a": 4.29, "b": 12.955, "c": 3.017}, "sites": [["Nb", "2a", 0, 0, 0], ["V", "2c", 0.5, 0, 0.5], ["V", "4j", 0, 0.1688, 0.5], ["Ru", "4i", 0, 0.3303, 0]], "relaxed_in": "r²SCAN", "starting_structure": "a calculated one from the Alexandria database"}, "ground_state": {"method": "r²SCAN", "program": "our DFT code", "energy_above_hull_meV_per_atom": 58, "magnetic_order": "none"}, "notes_on_the_results": {"notes": ["Within 1.5 eV of the Fermi level the density of states, per eV and atom and averaged over about 0.1 eV, is highest (1.96) at +0.60 eV. Within 1.5 eV of the Fermi level it is lowest (0.42) at −0.20 eV."]}, "run_times": {"this_property": ["Our DFT code, r²SCAN single point with density of states (6 atoms, 972 k-points, 5,632-point k-mesh for the density of states): 21 s on 16 vCPUs (AMD EPYC)."]}}